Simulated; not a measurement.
{"formula": "BaCoO3", "space_group": "Cmcm", "property": "magnetic ground state among collinear orders", "method": {"name": "r²SCAN+U (U = 2.3 eV on Co)", "program": "dft", "known_error": "On oxides and halides with a U in our tests, it told rightly whether a magnet has a net moment or is an antiferromagnet in 158 of 184, missed measured ordered moments by 0.3 μB on average, and gave an order to 10 of 11 that really have none. Its competing phases and elements may have used any of our builds. Put on one zero, their energies agreed within 0.13 meV per atom in nine of ten, but about one magnetic run in fifty ended in another state."}, "notes": ["The moments are spins alone, and a site's is that within a sphere whose radius is about 0.4 of its atom's shortest bond.", "A label such as O1 counts that element's sites, in the structure's order.", "In our tests on oxides, the gap in r²SCAN with a U missed measured ones by 0.5 eV on average, and was about as often too wide as too narrow."], "caution": "Some of these results are doubtful; see the notes after them.", "values": {"magnetic_order": "antiferromagnetic", "kind_of_order_is_decided_in_this_method": true, "net_moment_μB_per_formula_unit": 0.0, "site_moments_μB": {"Co": [2.04, -2.04], "O1": [0.45, -0.45]}, "list_of_orders": [{"order": "the ground state's order (spins opposed in all of the Co–Co pairs at 2.76 Å, all at 5.66 Å and none at 5.73 Å)", "energy_meV_per_magnetic_atom": -34}, {"order": "spins opposed in all of the Co–Co pairs at 2.76 Å, half at 5.66 Å and half at 5.73 Å", "energy_meV_per_magnetic_atom": -30}, {"order": "spins opposed in all of the Co–Co pairs at 2.76 Å, none at 5.66 Å and all at 5.73 Å", "energy_meV_per_magnetic_atom": -26}, {"order": "spins opposed in half of the Co–Co pairs at 2.76 Å, half at 5.66 Å and half at 5.73 Å", "energy_meV_per_magnetic_atom": -19.9}, {"order": "parallel spins", "energy_meV_per_magnetic_atom": 0}]}, "structure": {"cell": {"a": 5.894, "b": 9.782, "c": 5.246}, "sites": [["Ba", "4c", 0, 0.1805, 0.25], ["Co", "4c", 0, 0.5438, 0.25], ["O", "4c", 0, 0.7268, 0.25], ["O", "8e", 0.2927, 0, 0]], "relaxed_in": "r²SCAN+U (U = 2.3 eV on Co)", "starting_structure": "a calculated one from the Alexandria database"}, "ground_state": {"method": "r²SCAN+U", "program": "dft", "energy_above_hull_meV_per_atom": 122}, "notes_on_the_results": {"notes": ["By their coarse meshes of k-points, the list's energies can be several meV off.", "The crystal's relaxation began in space group P2_1/m with 10 atoms in the primitive cell, and ended within 0.03 Å of the higher symmetry of space group Cmcm.", "The crystal lies 122 meV per atom above another structure of this formula, one from the Materials Project in space group P6_3/mmc.", "Spins are opposed in all of the Co–Co pairs at 2.76 Å. The spins form alternating (001) layers, 2.6 Å apart.", "This is the lowest state found from ten collinear starts. The list's distances and energies, per Co, are from rougher runs with fewer k-points, on the structure relaxed from parallel spins. With the two compared states relaxed and with the full k-points, this state lies 35 meV per Co below parallel spins. The list leaves out further states, from −19.9 up.", "The electrons with a U may settle in several states, and this is the lowest that a search found in this cell."]}}